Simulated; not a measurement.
{"material": "amorphous Zn₆₃Al₂₂W₁₀Mg₅ oxide", "nominal_atomic_percent": {"Al": 9.52, "Mg": 2.16, "O": 56.71, "W": 4.33, "Zn": 27.27}, "how_its_cells_were_made": "The learned potential PET-MAD-S 1.6 cooled 6 melts of about 99 atoms (starting temperature 2900 to 3300 K) at 65 to 72 K/ps, with its pressure corrected to DFT's, to 45% of their starting temperature, and then to 300 K in a few ps. VASP, in r²SCAN+rVV10 without spin, then relaxed each glass's atoms and volume at 0 K. Springs kept the hot anions from pairing. So fast a quench leaves more disorder than a real glass has, and the composition may really crystallise or unmix.", "cell": "Number 4 of 6. One cell's values scatter about the glass's.", "atoms_in_the_cell": {"Al": 10, "Mg": 2, "O": 56, "W": 4, "Zn": 27}, "structure": {"method": "A learned potential's quench, last relaxed in r²SCAN+rVV10 by our DFT code.", "cubic_cell_side_angstrom": 10.597, "positions_angstrom": {"Al": [[7.03, 9.62, 7.01], [7.49, 3.08, 3.25], [9.13, 9.25, 2.37], [5.32, 4.66, 6.27], [6.39, 5.95, 0.74], [0.82, 10.47, 2.75], [1.35, 7.4, 2.02], [4.64, 7.35, 6.76], [4.64, 3.36, 3.63], [1.62, 3.79, 10.19]], "Mg": [[4.41, 4.9, 8.94], [3.02, 9.46, 0.51]], "O": [[1.05, 8.06, 8.11], [1.1, 3.24, 1.28], [5.62, 4.58, 10.5], [5.56, 9.83, 3.4], [0.05, 4.94, 10.08], [8.74, 7.39, 3.14], [7.04, 1.46, 2.67], [7.09, 4.2, 6.49], [8.57, 9.58, 4.07], [2.62, 5.14, 9.65], [10.58, 7.43, 5.33], [0.54, 5.9, 2.34], [5.15, 3.04, 5.27], [2.66, 7.45, 3.2], [3.12, 2.66, 10.39], [3.96, 3.97, 7.26], [8.66, 9.01, 6.56], [3.53, 0.63, 5.15], [8.8, 2.17, 0.05], [4.93, 9.6, 0.52], [9.03, 3.71, 2.78], [6.05, 1.61, 0.15], [3.26, 8.42, 6.04], [6.48, 2.23, 8.09], [4.19, 2.18, 2.4], [7.76, 9.43, 1.26], [6.09, 4.09, 2.98], [8.01, 2.47, 4.85], [9.64, 7.58, 10.51], [5.57, 5.97, 7.6], [0.94, 4.99, 6.53], [8.04, 4.65, 9.08], [1.14, 1.59, 3.67], [8.14, 5.52, 0.92], [6.98, 0.6, 6.17], [0.9, 2.56, 9.01], [6.75, 9.71, 8.73], [1.81, 2.56, 6.06], [1.13, 9.88, 4.42], [1.09, 0.12, 6.81], [3.17, 4.39, 3.79], [6.82, 7.21, 10.13], [2.28, 0.01, 1.82], [9.24, 2.33, 7.38], [2.07, 10.12, 9.54], [9.66, 10.09, 9.24], [4.52, 6.04, 5.39], [0.24, 8.77, 2.26], [9.17, 6.62, 8.17], [9.84, 0.42, 2.1], [5.5, 6.75, 2.03], [1.96, 7.81, 0.43], [7.83, 6.63, 5.58], [5.83, 8.62, 6.28], [3.95, 7.81, 8.46], [4.0, 0.64, 7.97]], "W": [[8.88, 7.87, 4.95], [7.61, 2.43, 6.63], [1.77, 0.9, 5.27], [9.16, 5.88, 9.94]], "Zn": [[2.63, 4.49, 5.79], [0.45, 3.35, 7.3], [8.14, 8.88, 9.96], [0.29, 6.56, 7.22], [6.01, 8.59, 1.91], [10.32, 9.51, 7.49], [2.51, 1.32, 9.09], [2.32, 6.95, 9.31], [9.26, 5.58, 2.55], [7.21, 3.11, 9.89], [1.6, 4.42, 2.74], [7.12, 0.27, 4.19], [9.94, 2.4, 1.71], [4.81, 3.07, 0.71], [5.53, 0.65, 9.17], [2.44, 1.85, 1.57], [5.4, 8.38, 9.57], [7.8, 0.8, 0.98], [4.53, 9.47, 4.94], [4.31, 2.05, 6.75], [5.23, 0.57, 1.93], [2.76, 9.41, 7.79], [4.25, 6.34, 3.46], [9.94, 1.4, 9.31], [0.53, 8.94, 10.01], [1.83, 8.09, 4.81], [7.49, 5.92, 7.53]]}}, "density": {"method": "The volume that VASP's r²SCAN+rVV10 gave after the learned potential's quench.", "known_error": "It was 4% from the measured density (root mean square) in 45 oxide glasses and dense films.", "g_per_cm3": 5.18}, "thermal_conductivity": {"method": "Calculated by the harmonic theory of Allen and Feldman, in r²SCAN+rVV10 without spin, by our plane-wave PAW DFT code. That relaxed the cell's atoms again at its volume, to 0.003 eV/Å, and found its force constants by perturbation theory, at 500 eV and Γ. They were interpolated to 4×4×4 wavevectors, with the long-ranged forces of the Born charges. A mode's diffusivity sums its couplings to the others by the heat flux, and we gave that sum's delta function a Gaussian's standard deviation of 1.1 meV, which is four spacings of the lower half of the modes. The modes have Bose–Einstein statistics, and the structure is frozen at every temperature. Anharmonicity, the long free paths of sound waves, any electrons' heat and a film's interfaces are left out.", "known_error": "It usually reads low, and it failed its check on films. For about 55 bulk oxide glasses at room temperature, it gave a median 0.8 of the measured value, and 0.65 to 1.1 for eight in ten. About a quarter of those were measured as diffusivities, which we multiplied by our own heat capacities. For 19 oxide and nitride films the median was 0.8 too, but that range was 0.5 to 1.6, and it predicted the changes between one laboratory's films no better than assuming none. In–Zn and In–Ga–Zn oxides read 0.45 to 0.75, and no oxide of Hf or Zr could be checked. Other temperatures are nearly unchecked, and the cold values can be much lower still, as Si₃N₄'s was at 100 K.", "at_300_k_w_per_m_k": 0.758, "along_x_y_and_z_at_300_k_w_per_m_k": [0.746, 0.799, 0.729], "by_temperature_w_per_m_k": {"100 K": 0.431, "150 K": 0.562, "200 K": 0.651, "250 K": 0.713, "300 K": 0.758, "400 K": 0.814, "500 K": 0.846, "600 K": 0.865}}, "dielectric_response": {"method": "Perturbation theory in r²SCAN+rVV10 by our DFT code, on a shifted 2×2×2 mesh, with the ions' part from the harmonic modes at Γ. One soft mode can dominate that part in a cell.", "known_error": "These weren't themselves checked against measurements. In 356 oxide cells both constants were a median 2% above those of a method in VASP, whose static constant erred by about 25% against measured oxides. That one was 1.6 to 1.8 times too high for five of nine films with much La or Zr, and only 0.4 to 0.6 of the four highest measured constants, those of Nb₂O₅, SrTa₂O₆, LaLuO₃ and a bismuth borate.", "electronic_dielectric_constant": 3.68, "static_dielectric_constant": 11.6, "mean_born_charges_e": {"Al": 2.81, "Mg": 2.0, "O": -1.98, "W": 5.28, "Zn": 2.13}}, "run_times": ["r²SCAN+rVV10 relaxation, perturbation theory with a field and Allen–Feldman sums in our DFT code (99 atoms): 555 s on 16 vCPUs (AMD EPYC)."]}